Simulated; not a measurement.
{"formula": "PrMoO4Cl", "space_group": "P2_1/c", "property": "Bader charges", "method": {"name": "r²SCAN, with Bader's analysis of the density", "program": "our DFT code", "known_error": "In our tests on ten compounds of lanthanides with 4f in the core, our DFT code's charge on the lanthanide was 0.03 to 0.08 e higher than VASP's, and no other element's differed by more."}, "notes": ["Sites are numbered by element in the order of the structure's list, and are given only where an element's atoms differ by 0.05 e or more.", "A Bader charge is not an oxidation state: in a salt it's usually smaller, and in an alloy it also counts how the atoms share the space.", "Our own script averages the atoms' charges, and gives any maximum of the density on a bond between two like atoms of a non-metal or metalloid to those atoms.", "The remaining notes are on the crystal's structure and ground state.", "Pr is calculated as trivalent, with its 4f electrons held in the core, so their moment and levels are left out. Its PAW file is pslibrary's, regenerated with an added f projector that was set by agreement with VASP.", "Pr's filled 4f level can really lie above the anions' bands, and narrow the gap greatly.", "The gap in r²SCAN is usually too narrow, unless a real 4f level lies inside it."], "caution": "The crystal's structure or ground state is in some doubt; see the notes after the results.", "structure": {"cell": {"a": 19.138, "b": 5.845, "c": 7.913, "beta": 90.07}, "sites": [["Pr", "4e", 0.1046, 0.1962, 0.122], ["Pr", "4e", 0.3954, 0.695, 0.3729], ["Mo", "4e", 0.1783, 0.7433, 0.8399], ["Mo", "4e", 0.3216, 0.2472, 0.0889], ["O", "4e", 0.1322, 0.0098, 0.4071], ["O", "4e", 0.1356, 0.0187, 0.8449], ["O", "4e", 0.1719, 0.6786, 0.621], ["O", "4e", 0.232, 0.2348, 0.625], ["O", "4e", 0.2679, 0.7419, 0.8789], ["O", "4e", 0.3284, 0.1802, 0.8705], ["O", "4e", 0.3645, 0.5105, 0.658], ["O", "4e", 0.3673, 0.5179, 0.0949], ["Cl", "4e", 0.0106, 0.7357, 0.6282], ["Cl", "4e", 0.4896, 0.2352, 0.8749]], "relaxed_in": "r²SCAN", "starting_structure": "a calculated one from the Materials Project"}, "values": {"mean_charges_e": {"Pr": 2.31, "Mo": 2.8, "O": -1.09, "Cl": -0.76}, "charges_of_unlike_sites_e": {"O1": -1.12, "O2": -1.13, "O3": -1.09, "O4": -1.01, "O5": -1.01, "O6": -1.08, "O7": -1.11, "O8": -1.14}, "mean_basin_volumes_Å3": {"Pr": 17.2, "Mo": 9.8, "O": 14.1, "Cl": 27.4}}, "ground_state": {"method": "r²SCAN", "program": "our DFT code", "energy_above_hull_meV_per_atom": 0, "magnetic_order_without_4f_moments": "none"}, "notes_on_the_results": {"notes": ["The remaining notes are on the crystal's structure and ground state.", "Learned potentials relaxed some other structures of this formula and put them higher, and DFT didn't calculate them, so one may still be lower."]}, "run_times": {"this_property": ["Our DFT code, r²SCAN single point with Bader charges (56 atoms, 48 k-points): 59 s on 16 vCPUs (AMD EPYC)."]}}